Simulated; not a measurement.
{"formula": "C9H19B10N", "space_group": "P-1", "property": "spin–orbit splittings at the band edges", "method": {"name": "r²SCAN with spin–orbit coupling", "program": "dft", "known_error": "In our tests on 11 semiconductors with no atom heavier than tellurium, r²SCAN's split-off energies were typically 5% under the measured ones (in Carrier and Wei, arXiv:cond-mat/0403409), while its gaps are usually too narrow, and its spin splittings have had only one test against measurement (Sakano et al., arXiv:1205.3005)."}, "notes": ["The bands, and so the gap, were made self-consistent with spin–orbit coupling, with no atom moved.", "The crystal has an inversion, which with time reversal keeps every level twofold, so no band's spins are split.", "Coordinates of k are in the reciprocal axes of the conventional cell.", "The remaining notes are on the crystal's structure and ground state.", "In a crystal of molecules, the gap in r²SCAN+rVV10 was typically 35 to 45% narrower than by G₀W₀ in our tests."], "values": {"r²SCAN_gap_without_the_coupling_eV": 4.31, "r²SCAN_gap_with_the_coupling_eV": 4.31, "valence_top_at": "zone-boundary point k = (0, 0.5, 0)", "conduction_bottom_at": "near k = (0.33, 0.17, 0.08)", "valence_spin_splitting_meV": 0, "valence_spin_splitting_coefficient_α_eV_Å": 0, "conduction_spin_splitting_meV": 0, "conduction_spin_splitting_coefficient_α_eV_Å": 0}, "structure": {"cell": {"a": 7.218, "b": 7.684, "c": 12.451, "alpha": 81.73, "beta": 78.64, "gamma": 87.36}, "sites": [["C", "2i", 0.0368, 0.2618, 0.4219], ["C", "2i", 0.0418, 0.4994, 0.2722], ["C", "2i", 0.1293, 0.4342, 0.6736], ["C", "2i", 0.1316, 0.6713, 0.5232], ["C", "2i", 0.1233, 0.3476, 0.3196], ["C", "2i", 0.2147, 0.5211, 0.5707], ["C", "2i", 0.2204, 0.2701, 0.7218], ["C", "2i", 0.3026, 0.4439, 0.8887], ["C", "2i", 0.3148, 0.2724, 0.8378], ["H", "2i", 0.001, 0.0609, 0.6829], ["H", "2i", 0.0309, 0.7836, 0.106], ["H", "2i", 0.1012, 0.144, 0.459], ["H", "2i", 0.0812, 0.8244, 0.8915], ["H", "2i", 0.1114, 0.5642, 0.1924], ["H", "2i", 0.1985, 0.7359, 0.4428], ["H", "2i", 0.0773, 0.3849, 0.0137], ["H", "2i", 0.2321, 0.5439, 0.8383], ["H", "2i", 0.2554, 0.2965, 0.2765], ["H", "2i", 0.2639, 0.0688, 0.0135], ["H", "2i", 0.2799, 0.3488, 0.0517], ["H", "2i", 0.3094, 0.982, 0.342], ["H", "2i", 0.3455, 0.4696, 0.5268], ["H", "2i", 0.3462, 0.7964, 0.6694], ["H", "2i", 0.3671, 0.8093, 0.1272], ["H", "2i", 0.3729, 0.1742, 0.5415], ["H", "2i", 0.4473, 0.487, 0.8807], ["H", "2i", 0.4606, 0.5947, 0.3269], ["H", "2i", 0.4913, 0.1975, 0.1221], ["B", "2i", 0.1118, 0.1603, 0.8465], ["B", "2i", 0.1368, 0.0668, 0.722], ["B", "2i", 0.1839, 0.9382, 0.8438], ["B", "2i", 0.293, 0.0728, 0.9165], ["B", "2i", 0.3375, 0.9228, 0.715], ["B", "2i", 0.3564, 0.1363, 0.6385], ["B", "2i", 0.4331, 0.9269, 0.8352], ["B", "2i", 0.4614, 0.2724, 0.7125], ["B", "2i", 0.4609, 0.9486, 0.2918], ["B", "2i", 0.4885, 0.8576, 0.1669], ["N", "2i", 0.209, 0.4339, 1.0033]], "relaxed_in": "r²SCAN+rVV10", "starting_structure": "a measured one from the Crystallography Open Database"}, "ground_state": {"method": "r²SCAN+rVV10", "program": "dft", "energy_above_hull_meV_per_atom": 174, "magnetic_order": "none"}, "notes_on_the_results": {"notes": ["Without the coupling, neither edge is a threefold level that lies clear of the other bands, so no split-off energy is given.", "The remaining notes are on the crystal's structure and ground state.", "Its volume ends 5% smaller than in the measured structure from which it began. The calculation leaves out thermal and zero-point expansion."]}, "run_times": {"this_property": ["r²SCAN single point, 2 runs (78 atoms): 17 s (18 k-points) and 38 s (72 k-points) on 16 vCPUs (Intel Xeon).", "r²SCAN single point with band energies, 3 runs (78 atoms, 18 k-points): from 12 s (bands at 30 k-points) to 23 s (bands at 95 k-points) on 16 vCPUs, summing to 56 s.", "r²SCAN+SOC single point with band energies (78 atoms, 18 k-points, with a search for the band edges over many further k-points): 43 s on 16 vCPUs (Intel Xeon).", "Together these used 41 vCPU-minutes."]}}